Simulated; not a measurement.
{"formula": "Sc2MoGa5", "space_group": "I4mm", "property": "relaxed structure and formation energy", "method": {"name": "r²SCAN", "program": "dft", "known_error": "On alloys and other crystals with few anions or none in our tests, it missed measured formation enthalpies by 0.05 eV per atom and volumes by 1.5% on average. Its competing phases and elements may have used any of our builds. Put on one zero, their energies agreed within 0.13 meV per atom in nine of ten, but about one magnetic run in fifty ended in another state."}, "notes": ["A learned potential took the relaxation's first steps, and DFT finished it. No distortion of lower symmetry was looked for, except any that an order of spins or orbitals brings, so the crystal may be unstable against one.", "The hull is built from a list of measured and predicted phases of these elements, in the same method. Most of those were relaxed by a learned potential and then loosely by DFT, which in a few left the potential's cell as it was.", "In our tests the cohesive energies of 22 transition metals missed by 0.4 eV per atom on average, and a compound carries its elements' errors in proportion.", "The states at the Fermi level are averaged over about 0.1 eV.", "A label such as Ga1 counts that element's sites, in the structure's order.", "The formation energy is relative to hcp Sc (ferromagnetic in r²SCAN, unlike the real metal; the moments lower that metal by about 40 meV per Sc atom), bcc Mo and α-Ga.", "Our list of phases has no other structure of this formula, so none was compared."], "values": {"formation_energy_eV_per_atom": -0.426, "energy_above_hull_meV_per_atom": 88, "cohesive_energy_eV_per_atom": 3.91, "band_gap_eV": 0.0, "states_at_fermi_level_per_eV_per_atom": 0.43, "unenhanced_sommerfeld_coefficient_mJ_per_K2_per_mol_of_atoms": 1.01, "density_g_per_cm3": 6.68, "volume_Å3_per_atom": 16.61, "magnetic_order": "none", "dimensions_of_bonding": 3, "is_polar": true, "nearest_neighbours_Å": {"Mo–Ga": 2.59, "Ga–Ga": 2.6, "Sc–Ga": 2.8}, "neighbours": {"Sc": "10 Ga (4 at 2.80, 4 at 2.83 and 2 at 3.10 Å), 2 Mo at 3.16 Å and 2 Sc at 3.47 Å", "Mo": "9 Ga (1 at 2.59, 4 at 2.78 and 4 at 2.97 Å) and 4 Sc at 3.16 Å", "Ga1": "1 Mo at 2.59 Å, 8 Ga (4 at 2.73 and 4 at 2.92 Å) and 4 Sc at 3.10 Å", "Ga2": "4 Ga (2 at 2.60, 1 at 2.73 and 1 at 2.92 Å), 2 Mo at 2.78 and 2.97 Å and 4 Sc (2 at 2.80 and 2 at 2.83 Å)"}, "lowest_mixture_of_other_formulas": [{"formula": "ScGa2", "space_group": "Imma", "share_of_atoms": 0.75, "formation_energy_eV_per_atom": -0.624, "structure_is_from": "the Materials Project"}, {"formula": "MoGa2", "space_group": "Cmcm", "share_of_atoms": 0.15, "formation_energy_eV_per_atom": -0.184, "structure_is_from": "Alexandria"}, {"formula": "Mo3Ga", "space_group": "Pm-3n", "share_of_atoms": 0.1, "formation_energy_eV_per_atom": -0.187, "structure_is_from": "the Materials Project"}], "energy_above_that_mixture_meV_per_atom": 88}, "structure": {"cell": {"a": 6.186, "c": 6.944}, "sites": [["Sc", "4b", 0, 0.5, 0], ["Mo", "2a", 0, 0, 0.0912], ["Ga", "2a", 0, 0, 0.4636], ["Ga", "8c", 0.2099, 0.2099, 0.7544]], "relaxed_in": "r²SCAN", "before_relaxation": {"source": "a calculated one from the Alexandria database", "space_group": "I4mm", "cell": {"a": 6.227, "c": 6.995}, "sites": [["Sc", "4b", 0, 0.5, 0], ["Mo", "2a", 0, 0, 0.0868], ["Ga", "2a", 0, 0, 0.4612], ["Ga", "8c", 0.2115, 0.2115, 0.7534]]}}, "notes_on_the_results": {"notes": ["No lower state came from starting with parallel or opposed spins."]}, "run_times": {"relaxation_and_ground_state": ["The learned potential PET-MAD, first guess at the structure, which DFT may not use (8 atoms): 14 s on 4 vCPUs (AMD EPYC).", "r²SCAN single point, 7 runs: from 7 s (8 atoms, 256 k-points, light settings) to 34 s (16 atoms, 128 k-points, spin-polarised, light settings) on 4 vCPUs, summing to 2.1 min.", "r²SCAN single point, 2 runs (16 atoms, 128 k-points, spin-polarised, light settings): 12 to 21 s each on 16 vCPUs.", "r²SCAN relaxation (8 atoms, 7×7×7 k-mesh, 6 steps): 28 s on 4 vCPUs (Intel Xeon).", "r²SCAN single point with band energies (8 atoms, 7×7×7 k-mesh, bands at 150 k-points): 16 s on 4 vCPUs (AMD EPYC).", "Together these used 21 vCPU-minutes."]}}